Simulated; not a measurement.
{"fragment": "NH2", "formula": "H2N", "covered_by": "CH2CHCH2*, 2 in the cell, or 1.8 a nm²", "face": "Ir(211)", "about": "Part of a network of reactions for the thermal atomic layer deposition of Ir on itself. The slab was cut from the crystal at rev-vdW-DF2's lattice (a = 3.859 Å), and is 8.5 Å thick, with its lowest 50% of atoms held. It has (111) terraces three atoms wide, between (100) steps. In rev-vdW-DF2's tests of this slab with Cl, CO and an adatom, a finer k-mesh than the energies' moved an energy of adsorption by up to 0.008 eV (0.4%), a wider cell (where the site was the same) by 0.009 eV (0.5%), and more held layers by 0.02 eV (1.2%), where the percentages are of those energies' mean size.", "method": "Plane-wave PAW DFT in our DFT code. rev-vdW-DF2 made the structures and vibrations, from starts that learned potentials proposed, and r²SCAN+rVV10, optB88-vdW and RPBE are single points on those structures. optB88-vdW is close kin to rev-vdW-DF2, so their agreement shows little. RPBE has no dispersion, so it binds large fragments too weakly, to the slab and to each other. A star marks what is adsorbed. Energies are electronic, with no zero-point energy unless they say so. PET-MAD ran with D3 dispersion. The slab is Ir72, with its lowest 36 atoms held, in a cell of 1.09 nm² by 25 Å, with a dipole correction. Its k-mesh is 2×2 shifted for structures and 3×3 shifted for energies, which are extrapolated from a Gaussian smearing of 0.2 eV. Each energy had a search for lower electronic states. rev-vdW-DF2's also tested for a magnet, and the other methods have spin only where it found one. In a bond or a structure the slab's atoms are marked (s) and the layer's (l), and z is from the slab's highest atom under the layer alone. Atoms count as bonded within 1.22 times the sum of their covalent radii plus 0.1 Å, and hollows of different stacking aren't told apart. Wavenumbers are with the slab held still, so by the reduced mass the stretch of a bond to one of its atoms is too low, by up to about half where that atom is much the lighter. The layer is held still too, so the stretch of a heavy atom's bond to one of its light atoms can be several times too low. The layer's copies are spectators, and whatever the equation names is added to them. Every structure has that same count, which stay whole on the slab but are arranged anew, and its energy is taken against the layer alone, as its own search arranged it, which needn't be the lowest way. What is added can squeeze the spectators into the rest of a small cell, which can cost more than on a wide face at this coverage. Only a metal atom that is added, bare or in a complex, may bond to spectators, and not if one of its ligands is their like. Any other bond to one counts as another species, and so as another step. Whether such a layer would form, or last at a process's temperature, isn't tested here.", "the_layer_alone_in_rev-vdW-DF2": {"copies_by_their_bonds": {"C to 1 Ir (×2); C to 2 Ir": 2}}, "known_errors": ["Against 9 binding energies of H, O and small molecules on Ru, Rh and Ir, derived from measurements, the mean absolute error was 0.33 eV (29% of the mean size) in rev-vdW-DF2, 0.49 (43%) in r²SCAN+rVV10, 0.33 (29%) in optB88-vdW and 0.29 (25%) in RPBE. In rev-vdW-DF2, all of them were too strong. RPBE's error is mostly that of NH₃ and two alkanes, which it binds too weakly or not at all. In rev-vdW-DF2, 7 differences between them of over 0.2 eV (0.61 on average) were 25% off, and 100% had the right sign. So rev-vdW-DF2 missed our pass mark (0.2 eV and 25%, with differences under 50% off and 85% right in sign). Trends between faces are barely tested. No measured case had a halogen, a precursor or a large ligand, or was on Mo or a compound.", "That check is of clean faces. Among spectators only two values were checked, water's binding among O on Ru and CO's barrier to burning among O on Rh (with 0.44 of a layer, against the measured 0.5), and the mean absolute error was 0.18 eV (20% of the mean size) in rev-vdW-DF2, 0.33 (37%) in r²SCAN+rVV10, 0.18 (21%) in optB88-vdW and 0.27 (30%) in RPBE. These are too few for a pass.", "A lower arrangement may exist. A fragment that is no step's reactant has seldom had such a start.", "Of 161 random states and tops on covered faces, a search twice as long from another seed found one lower by over 0.1 eV for 29 (18%), by 1.12 eV at most, and only a higher one for 25. It found one for 1 of the 2 that had none.", "In 14 random cases with no spin in the narrower cells, VASP's r²SCAN+rVV10 gave the saddles' heights over their two ends within 0.008 eV of this program's on average (1.0% of their mean size), and 0.04 eV at worst."], "search": "The learned potential PET-MAD relaxed 68 starts, and then 32 changes to the lowest. Some were set aside, as it bonded to a spectator (8 starts); a spectator broke up (3 starts). Another learned potential relaxed the lowest again. DFT relaxed 5 of the proposed structures.", "reaction": "NH3(g) → NH2* + 0.5 H2(g)", "its_energy_eV": {"covered": {"rev-vdW-DF2": -1.09, "r²SCAN+rVV10": -1.16, "optB88-vdW": -1.1, "RPBE": -0.6, "range": "0.56 eV, 57% of their mean size (0.07 eV without RPBE)", "signs": "agree"}, "clean": {"rev-vdW-DF2": -1.3, "r²SCAN+rVV10": -1.43, "optB88-vdW": -1.29, "RPBE": -0.83}}, "rise_from_the_clean_face_eV": {"rev-vdW-DF2": 0.22, "r²SCAN+rVV10": 0.26, "optB88-vdW": 0.19, "RPBE": 0.23, "range": "0.07 eV, 31% of their mean size (0.07 eV without RPBE)", "signs": "agree"}, "in_rev-vdW-DF2": {"bonded": "N to 2 Ir", "bonded_on_the_clean_face": "N to 2 Ir", "bonds_to_the_slab_Å": {"N1–Ir(s)": [2.09, 2.09]}, "own_bonds_Å": {"N1–H2": 1.02, "N1–H3": 1.02}, "bader_charge_e": -0.26, "bader_charges_e": {"N1": -1.01, "H2": 0.37, "H3": 0.38}, "work_function_eV": {"the_layer_alone": 4.35, "with_it": 4.15}, "wavenumbers_cm-1": "95 336 505 677 732 775 1488 3358 3452", "to_the_nearest_spectators_Å": ["N1–H(l) 3.22", "N1–H(l) 3.22"], "structure_Å": "N1 0.00 0.00 1.56; H2 -0.45 -0.55 2.29; H3 0.59 0.73 1.97; Ir(s) 0.84 -1.08 -0.02; Ir(s) -1.23 0.61 -0.02; H(l) -2.37 1.94 2.56; H(l) 2.35 -1.96 2.57"}, "run_times": ["a search for a fragment's layers with the learned potential PET-MAD (136 atoms): 4,141 s on 16 vCPUs (AMD EPYC).", "anneals by molecular dynamics, and relaxations with a learned potential, and not DFT (88 atoms): 62 s on one shared H100.", "relaxations with a learned potential, and not DFT, 2 runs (88 to 91 atoms): 2 s each on one shared H100.", "rev-vdW-DF2 relaxation of a slab in our DFT code, 9 runs (88 to 91 atoms): 135 to 451 s each on 16 vCPUs (AMD EPYC, Intel Xeon).", "rev-vdW-DF2 single point on a slab in our DFT code, with a search for lower electronic states, 4 runs (88 to 91 atoms): 65 to 674 s each on 16 vCPUs (AMD EPYC, Intel Xeon).", "a search for a fragment's poses with the learned potential PET-MAD (75 atoms): 74 s on 16 vCPUs (AMD EPYC).", "a search for a fragment's poses among spectators with the learned potential PET-MAD (91 atoms): 713 s on 16 vCPUs (Intel Xeon).", "r²SCAN+rVV10 single point on a slab in our DFT code, with a search for lower electronic states, 2 runs (88 to 91 atoms): 207 to 243 s each on 16 vCPUs (AMD EPYC).", "optB88-vdW single point on a slab in our DFT code, with a search for lower electronic states, 2 runs (88 to 91 atoms): 123 to 145 s each on 16 vCPUs (Intel Xeon).", "RPBE single point on a slab in our DFT code, with a search for lower electronic states, 2 runs (88 to 91 atoms): 40 to 50 s each on 16 vCPUs (AMD EPYC).", "rev-vdW-DF2 force constants of an adsorbate by finite differences in our DFT code (91 atoms): 384 s on 16 vCPUs (Intel Xeon)."]}